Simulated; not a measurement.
{"property": "migration barrier of a dopant or an impurity", "host": "La2O3", "host_structure": "hexagonal", "guest": "Sb", "defect": "interstitial Sb", "charge": 5, "unpaired_electrons": 0, "choice_of_charge": "A rough first look in r²SCAN tried the charges +5, +3, +1 and −1. This one was taken as the lowest of those over part of the gap. It needn't be the stable one at a given Fermi level.", "definition": "The highest point of the lowest path that was found on which the guest can travel without end in at least one direction, counted from the defect's lowest form (a form is a relaxed local minimum), at a fixed charge and spin. As for diffusion in equilibrium, the path needn't pass through that form, though a guest that starts there has to get out of it first. The guest may take a host atom's site while that atom stays beside it (within 3.3 Å for the lowest form, unless the path has a lower one, and about 4.7 Å on the way, or 0.3 Å more in the larger cell). It leaves out the energy to form the defect, and any trapping at others.", "method": "Plane-wave PAW DFT in our DFT code, on the host's r²SCAN lattice, with the supercell fixed and all atoms free. Forms were relaxed from many starts and joined by climbing-image elastic bands, in r²SCAN at 420 eV, in 90 sites with one mean-value k-point. The search then went on from its low forms and hops in 240 sites with the Γ point. In all it took 137 relaxations and 110 bands in r²SCAN. r²SCAN's barrier is from single points on the deciding structures, at 520 eV with one mean-value k-point. HSE06's adds to each of those the change from r²SCAN to HSE06 in the 90-site cell, where both relaxed the forms and the bands. HSE06 had no search of its own. The barrier has no spin polarisation. Single points at 420 eV, with the searches' k-points, then tested the lowest form and the highest saddle against r²SCAN's triplet and, if that lay under 2.5 eV above, against a start with opposite spins. Warnings about magnetism can come from those. A charged cell has a uniform background, and no correction, which would nearly cancel in a barrier. There is no zero-point, thermal, spin–orbit or added dispersion term.", "known_errors": "Against measured barriers of interstitials, r²SCAN missed 13 in covalent semiconductors, mostly silicon, by 0.11 eV on average (at worst 0.75 too low); 5 of H, Li and He in TiO₂, SnO₂ and In₂O₃ by 0.42 eV on average (at worst 1.15 too low); and 10 loosely measured ones, most in nitrides, by 0.43 eV on average (at worst 1.15 too low). HSE06 did about as well. None was of a halogen or in HfO₂, ZrO₂ or Al₂O₃, and a measured barrier can include trapping or be along a harder direction. The search can miss a lower form or path. A second one, with other random starts and twice the effort, moved 3 of 97 barriers by over 0.1 eV. VASP, on the same structures, came within 0.02 eV of 18 r²SCAN barriers of closed-shell defects in hosts with a gap, on average, and 0.11 at worst.", "migration_barrier_eV": {"r2SCAN": 2.06, "HSE06": 2.08}, "r2SCAN_barrier_is_for_travel": "within the (0 0 1) plane", "directions": {"about": "These are r²SCAN's as relaxed, and those by extent count from form A. Directions and planes are in the conventional cell, and stand for their equivalents, which together may span more dimensions than one path does. All but the lowest had a lighter search, and so are upper bounds.", "r2SCAN_barriers_by_extent_of_travel_eV": {"within the (0 0 1) plane": 2.06, "in all three dimensions": 3.21}}, "path": {"about": "Structures and energies here are r²SCAN's as relaxed, before the final single points, and energies count from form A. A letter stands for all of a form's copies by symmetry, and a hop may be taken either way. Up to five of the lowest forms are listed, with those on the path. Other atoms than those named may lie well off their sites.", "forms": {"A": {"r2SCAN_energy_eV": 0.0, "is": "Sb between the sites. Nearest to the guest are 6 O at 2.01 to 2.02 Å."}, "B": {"r2SCAN_energy_eV": 0.47, "is": "Sb between the sites, with a displaced La atom 3.2 Å from it. Nearest to the guest are 6 O at 1.97 to 2.04 Å."}, "C": {"r2SCAN_energy_eV": 0.66, "is": "Sb 0.4 Å from a site of La, with a displaced La atom 3.2 Å from it. Nearest to the guest are 6 O at 2.00 to 2.06 Å."}, "D": {"r2SCAN_energy_eV": 1.02, "is": "Sb between the sites. Nearest to the guest are 6 O at 1.97 to 2.02 Å."}, "E": {"r2SCAN_energy_eV": 1.43, "is": "Sb between the sites. Nearest to the guest are 5 O at 1.93 to 1.98 Å."}}, "hops": [{"hop": 1, "between": ["A", "D"], "largest_moves": "Sb by 2.0 Å, O by 1.0 Å and O by 1.0 Å", "r2SCAN_energies_along_it_eV": [0.0, 0.04, 0.25, 0.73, 1.39, 1.79, 2.06, 1.5, 1.44, 1.37, 1.02], "is_the_highest": true}], "a_sequence_of_hops_that_repeats": [1, 1], "at_the_highest_saddle": "Nearest to the guest are 4 O at 1.88 to 1.91 Å."}, "r2SCAN_as_relaxed_by_sites_in_the_supercell_eV": {"90": 2.0, "240": 2.06, "90, for the larger cell's form and saddle": 2.0}, "structures": {"about": "The cells are the host's r²SCAN ones. The atoms are those within 4.5 Å of the guest, in Å from it, as r²SCAN relaxed them. The saddle needn't lie beside the lowest form.", "space_group": "P-3m1 (164)", "conventional_cell_ang": [[3.936, 0.0, 0.0], [-1.968, 3.408, 0.0], [0.0, 0.0, 6.124]], "supercell_ang": [[15.743, 0.0, 0.0], [-7.872, 13.634, 0.0], [0.0, 0.0, 18.372]], "lowest_form": ["Sb 0.00 0.00 0.00", "O 0.00 -1.72 -1.04", "O -1.49 -0.86 1.04", "O -1.50 0.86 -1.04", "O 1.50 -0.86 1.04", "O 1.50 0.87 -1.03", "O 0.00 1.73 1.04", "La 2.16 1.25 2.05", "La -2.16 1.25 2.06", "La 0.00 -2.49 2.06", "La 0.00 2.49 -2.06", "La 2.16 -1.24 -2.07", "La -2.15 -1.24 -2.07", "O 0.00 0.01 3.51", "O 0.01 0.00 -3.51"], "highest_saddle": ["Sb 0.00 0.00 0.00", "O 0.59 -0.69 1.64", "O 0.71 1.01 -1.43", "O -0.95 -1.48 -0.70", "O -0.88 1.56 0.67", "O 2.10 -1.65 -0.73", "La 0.83 -1.17 -2.62", "La 0.86 1.66 2.48", "La -1.51 -2.22 1.95", "La -1.42 2.55 -1.80", "O -3.24 -0.99 0.91", "O -1.45 0.13 -3.21", "O 2.39 2.43 0.94", "O -3.26 1.39 -0.86", "O -1.57 0.33 3.32", "La 2.64 -2.07 1.66", "La -3.35 -0.88 -1.58", "La -3.32 1.29 1.62", "La 2.65 2.56 -1.54", "O 2.79 0.38 3.19", "O 2.80 0.05 -3.23"]}, "warnings_in_any_run_including_those_set_aside": {"cutoff_below_recommended": "The cutoff of 420 eV is below the recommended 500 eV.", "neb_end_point": "The last end point is at least 0.361 eV higher than another geometry on the same side of the energy maximum, so the barrier from this end point is underestimated."}, "run_times": ["a first look at one charge, with several r²SCAN relaxations side by side, in our DFT code (91 atoms): 345 s on 16 vCPUs (AMD EPYC).", "a stretch of the search, which is many r²SCAN relaxations and elastic bands, in our DFT code, 6 runs (91 to 241 atoms): 2,675 to 6,505 s each on 16 vCPUs (AMD EPYC).", "r²SCAN single point, in our DFT code, 2 runs (91 atoms): 36 to 48 s each on 16 vCPUs (AMD EPYC).", "r²SCAN single point, at the higher cutoff and on the finer mesh, in our DFT code, 2 runs (241 atoms): 124 to 160 s each on 16 vCPUs (AMD EPYC).", "relaxations in r²SCAN and then in HSE06, in our DFT code (91 atoms): 127 s on 16 vCPUs (AMD EPYC).", "elastic bands in r²SCAN and then in HSE06, with their ends' relaxations, in our DFT code (91 atoms): 659 s on 16 vCPUs (AMD EPYC).", "HSE06 single point, in our DFT code (91 atoms): 93 s on 16 vCPUs (AMD EPYC).", "r²SCAN single points that test a closed shell against spin-polarised states, in our DFT code, 3 runs (91 to 241 atoms): 66 to 367 s each on 16 vCPUs (AMD EPYC)."]}